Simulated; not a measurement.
{"material": "amorphous SiO₂/largely crystalline HfO₂ with an oxide layer of 50% Be and 50% Nb", "family": "dipole layers between amorphous silica and largely crystalline hafnia", "design": {"dopant": "Nb", "codopant": "Be", "share": 50}, "added_cations_1e14_per_cm2": {"Be": 3.63, "Nb": 3.63}, "method": "Learned potentials made this structure. NEP89 quenched the two films, and PET-MAD relaxed them, and then, with every mass set to 25 u, melted the middle of the stack at 5000 K, held it at 3200 K for 4.5 ps, cooled it to 1400 K in 9 ps and then to 100 K, and relaxed it. r²SCAN at 500 eV (PAW, Γ point, dipole correction) then relaxed it for up to 12 steps, towards 0.12 eV/Å. Atoms tagged 0 stayed where the potentials put them, and those tagged 2 moved as one body. The undoped stacks' and crystalline oxides' values were calculated beforehand in the DFT code, with the same PAW files. A threshold shift is the vacuum step of a blank, which is the same stack with a layer of HfO₂, less this stack's.", "check_against_measurements": "This method missed its check: for six elements, differences between mean shifts were 0.32 V off, where 0.25 was allowed and predicting no change gives 0.44. That supports a large change's direction, and not its size. The other quantities are unchecked. No measured shift was compared for Be. No measured shift was compared for Nb.", "limits": "There is no silicon channel, gate metal or fixed charge, and the layer was put at the interface by hand. The potentials have no explicit long-range electrostatics. PET-MAD's energies favour large dipoles more than r²SCAN's do, so it probably exaggerates differences between layers. The slab's free faces can set its gap. The melt's height is fixed by an assumed volume for each oxide, which the added thickness mostly repeats.", "note": "This is one small glass. Its step scatters from glass to glass by 0.6 to 1.2 V, depending on the layer, so only the mean of many is a prediction. A state's shares are as the DFT code divides it among the atoms, and another division would give other shares.", "zero_of_the_shifts": "The blank only adds HfO₂ to HfO₂, which should shift nothing, yet its vacuum step lies 0.26 ± 0.05 V from that of the stack with no layer, for an unknown cause. So the zero of these shifts is unsure by about that much, and those from the blank were mostly more negative than the measured ones. This layer's mean shift is negative from the blank and positive from the stack with no layer, so the calculation doesn't show which way it moves a threshold.", "threshold_shift_of_all_cells_V": {"mean": -0.103, "standard_error": 0.074, "cells": 126, "mean_from_the_stack_with_no_layer": 0.166}, "r2SCAN": {"vacuum_step_hafnia_less_silica_eV": -0.183, "slab_gap_eV": 2.867, "highest_filled_state_shares": {"O": 0.96, "Si": 0.0, "Hf": 0.04, "Nb": 0.0, "Be": 0.0}, "lowest_empty_state_shares": {"O": 0.31, "Si": 0.01, "Hf": 0.02, "Nb": 0.65, "Be": 0.0}, "threshold_shift_V": -0.824, "largest_force_left_eV_per_angstrom": 0.104, "dopants": {"Be": {"effective_coordination_number": 3.31, "oxygen_bond_angstrom": 1.601, "share_of_its_oxygens_on_Si": 0.67, "share_of_its_oxygens_on_Hf": 0.22}, "Nb": {"effective_coordination_number": 4.65, "oxygen_bond_angstrom": 1.91, "share_of_its_oxygens_on_Si": 0.42, "share_of_its_oxygens_on_Hf": 0.53}}, "Si_O_Si_bridges": 41, "oxygens_on_one_Si": 14, "O_O_bonds": 0}, "structure_from_the_learned_potentials": {"cell_angstrom": [10.5, 10.5, 29.0], "elements": "O Si O Si O O O O O O Si O Si O O O O Si O Si O O O Si O O Si O O O O Si Si Si O O Si O Si O O O O O O O Si Si Si O Si O Si Si O Si O O O O Si O Si Si O O O O O O Si O O Hf O O Hf Hf Hf Hf O Hf O O Hf O Hf Hf Hf Hf O Hf O O O Hf O O Hf Hf O O O O O O O O O O O Hf Hf O O O O O Hf O Hf Hf O Hf Hf O O O Hf O O O O O O O Hf O O O O O O O O O Nb Be Nb O O Be O Be O O Be O Nb O O O O O O Nb", "tags": "0111001110100100101001000110011000001110001100011101000001111011111110112112122221121222211112211221122221221212112122212112111222211211111212111111111111111111111111", "positions_angstrom": [[3.092, 1.121, 7.77], [10.49, 0.839, 15.891], [5.261, 5.461, 10.022], [7.147, 0.936, 11.819], [2.183, 6.984, 5.978], [3.866, 6.94, 8.019], [2.056, 2.036, 9.948], [10.261, 8.336, 9.982], [2.866, 1.346, 12.447], [9.058, 6.115, 8.688], [0.96, 9.326, 10.509], [5.565, 9.463, 7.611], [1.804, 0.98, 8.735], [0.038, 5.838, 10.716], [3.583, 2.873, 5.956], [0.832, 9.074, 6.617], [9.514, 2.366, 10.508], [8.568, 6.41, 7.177], [1.878, 9.955, 9.35], [7.041, 9.083, 8.173], [3.903, 4.361, 8.252], [1.955, 8.436, 11.461], [1.005, 6.893, 8.29], [4.42, 4.039, 6.738], [9.868, 6.897, 6.288], [4.613, 8.206, 11.088], [5.586, 4.102, 10.874], [9.535, 0.22, 5.609], [8.294, 2.97, 8.238], [2.426, 3.807, 11.887], [6.165, 10.168, 11.938], [8.001, 0.454, 6.142], [0.483, 0.132, 6.344], [3.167, 1.306, 6.164], [6.786, 10.088, 5.404], [8.024, 4.979, 6.554], [3.226, 7.467, 11.359], [6.919, 7.706, 12.214], [10.009, 5.597, 12.232], [7.524, 7.674, 7.419], [7.779, 2.079, 5.963], [0.487, 0.898, 7.79], [6.898, 8.807, 9.768], [9.336, 6.924, 12.85], [7.997, 10.326, 7.671], [5.934, 3.531, 6.945], [3.774, 6.914, 6.374], [8.066, 2.605, 9.792], [3.015, 2.409, 11.263], [8.982, 0.28, 15.517], [7.532, 3.424, 6.887], [5.672, 4.574, 12.433], [3.947, 5.738, 9.126], [5.308, 9.598, 6.014], [4.627, 8.132, 5.663], [0.841, 7.464, 6.766], [4.285, 0.281, 5.597], [7.216, 1.273, 10.209], [7.57, 10.439, 17.934], [0.336, 0.06, 11.291], [9.995, 1.364, 11.732], [4.343, 5.45, 5.91], [10.334, 6.8, 9.431], [6.162, 8.719, 11.217], [7.121, 3.787, 10.41], [0.859, 5.133, 12.995], [4.516, 2.879, 10.717], [2.885, 6.239, 10.302], [8.658, 0.654, 12.339], [1.712, 0.873, 5.532], [7.835, 7.226, 13.457], [0.384, 2.21, 12.772], [3.732, 3.137, 21.59], [4.627, 7.34, 19.725], [1.257, 3.216, 18.165], [8.932, 8.383, 23.544], [10.027, 7.01, 16.17], [10.229, 3.132, 23.172], [2.318, 8.384, 22.072], [4.981, 3.132, 23.174], [6.453, 10.132, 21.782], [6.702, 3.052, 19.221], [4.978, 4.282, 19.337], [8.982, 6.632, 21.586], [8.884, 10.141, 19.495], [8.932, 1.385, 23.544], [10.229, 6.632, 23.172], [10.23, 10.131, 23.173], [7.566, 1.382, 22.069], [1.536, 3.838, 16.154], [10.224, 4.903, 15.799], [5.057, 5.247, 17.467], [3.198, 6.516, 12.738], [8.981, 10.131, 21.587], [3.683, 8.385, 23.548], [5.085, 10.434, 17.959], [10.336, 1.185, 19.664], [3.683, 4.889, 23.548], [2.317, 4.886, 22.073], [1.451, 6.588, 19.301], [0.037, 8.974, 19.367], [0.874, 4.883, 23.594], [3.683, 1.386, 23.547], [8.933, 4.884, 23.545], [1.204, 6.634, 21.783], [10.168, 5.456, 19.479], [8.983, 3.133, 21.586], [6.126, 8.382, 23.592], [2.227, 4.773, 19.986], [6.454, 3.132, 21.784], [7.323, 5.797, 14.022], [4.98, 10.132, 23.173], [3.303, 3.127, 19.127], [3.166, 10.278, 17.807], [6.125, 1.382, 23.595], [4.851, 6.346, 15.678], [1.204, 3.133, 21.785], [1.204, 10.134, 21.784], [7.567, 4.882, 22.069], [7.585, 1.407, 20.025], [2.316, 1.384, 22.073], [8.304, 6.5, 19.204], [7.891, 8.342, 19.976], [7.566, 8.383, 22.069], [1.515, 10.323, 18.969], [3.457, 3.897, 17.146], [5.055, 1.828, 18.697], [3.732, 10.134, 21.589], [4.98, 6.632, 23.172], [6.453, 6.632, 21.782], [3.733, 6.635, 21.588], [7.558, 4.807, 19.994], [8.842, 3.101, 18.328], [0.875, 8.383, 23.596], [8.481, 5.694, 17.251], [2.41, 1.472, 19.935], [10.423, 3.199, 19.648], [6.649, 3.882, 17.302], [6.173, 6.58, 18.597], [0.875, 1.382, 23.596], [0.48, 0.173, 17.264], [6.125, 4.881, 23.594], [0.892, 6.93, 17.5], [8.712, 8.171, 17.282], [8.926, 4.382, 12.407], [0.363, 8.312, 15.056], [3.35, 6.872, 14.76], [1.787, 1.51, 13.643], [7.307, 3.993, 13.296], [10.309, 2.466, 16.033], [2.916, 8.63, 14.913], [1.262, 3.52, 13.078], [7.754, 3.358, 15.004], [1.473, 9.32, 14.9], [6.734, 2.228, 12.697], [5.219, 9.111, 19.337], [2.252, 5.262, 12.208], [5.918, 9.73, 16.184], [7.775, 9.508, 16.261], [2.138, 5.732, 15.419], [2.503, 8.264, 19.945], [1.972, 2.986, 14.44], [7.952, 8.213, 14.709], [3.522, 6.467, 18.359], [1.145, 0.403, 14.739], [8.673, 3.914, 16.604]]}, "structure_after_r2SCAN": {"cell_angstrom": [10.5, 10.5, 29.0], "elements": "O Si O Si O O O O O O Si O Si O O O O Si O Si O O O Si O O Si O O O O Si Si Si O O Si O Si O O O O O O O Si Si Si O Si O Si Si O Si O O O O Si O Si Si O O O O O O Si O O Hf O O Hf Hf Hf Hf O Hf O O Hf O Hf Hf Hf Hf O Hf O O O Hf O O Hf Hf O O O O O O O O O O O Hf Hf O O O O O Hf O Hf Hf O Hf Hf O O O Hf O O O O O O O Hf O O O O O O O O O Nb Be Nb O O Be O Be O O Be O Nb O O O O O O Nb", "tags": "0111001110100100101001000110011000001110001100011101000001111011111110112112122221121222211112211221122221221212112122212112111222211211111212111111111111111111111111", "positions_angstrom": [[3.092, 1.121, 7.77], [10.531, 1.003, 15.78], [5.258, 5.482, 10.026], [7.135, 0.93, 11.802], [2.183, 6.984, 5.978], [3.866, 6.94, 8.019], [2.05, 2.058, 9.918], [10.242, 8.354, 9.951], [2.898, 1.384, 12.395], [9.058, 6.115, 8.688], [0.944, 9.334, 10.489], [5.565, 9.463, 7.611], [1.804, 0.98, 8.735], [0.062, 5.854, 10.697], [3.583, 2.873, 5.956], [0.832, 9.074, 6.617], [9.5, 2.35, 10.476], [8.568, 6.41, 7.177], [1.88, 9.954, 9.334], [7.041, 9.083, 8.173], [3.903, 4.361, 8.252], [1.935, 8.432, 11.422], [1.005, 6.893, 8.29], [4.42, 4.039, 6.738], [9.868, 6.897, 6.288], [4.595, 8.229, 11.04], [5.59, 4.121, 10.877], [9.535, 0.22, 5.609], [8.294, 2.97, 8.238], [2.413, 3.855, 11.81], [6.177, 10.144, 11.938], [8.001, 0.454, 6.142], [0.483, 0.132, 6.344], [3.167, 1.306, 6.164], [6.786, 10.088, 5.404], [8.024, 4.979, 6.554], [3.211, 7.476, 11.296], [6.875, 7.657, 12.187], [10.01, 5.608, 12.201], [7.524, 7.674, 7.419], [7.779, 2.079, 5.963], [0.487, 0.898, 7.79], [6.902, 8.8, 9.762], [9.325, 6.939, 12.792], [7.997, 10.326, 7.671], [5.934, 3.531, 6.945], [3.774, 6.914, 6.374], [8.048, 2.596, 9.786], [3.018, 2.451, 11.218], [9.055, 0.428, 15.317], [7.532, 3.424, 6.887], [5.672, 4.584, 12.431], [3.947, 5.738, 9.126], [5.308, 9.598, 6.014], [4.627, 8.132, 5.663], [0.841, 7.464, 6.766], [4.285, 0.281, 5.597], [7.186, 1.272, 10.19], [7.639, 10.682, 17.716], [0.34, 0.077, 11.266], [9.991, 1.372, 11.714], [4.343, 5.45, 5.91], [10.331, 6.809, 9.423], [6.151, 8.705, 11.204], [7.113, 3.792, 10.391], [0.853, 5.149, 12.977], [4.518, 2.909, 10.675], [2.865, 6.256, 10.248], [8.654, 0.649, 12.3], [1.712, 0.873, 5.532], [7.831, 7.226, 13.427], [0.378, 2.246, 12.723], [3.849, 3.432, 21.36], [4.746, 7.638, 19.497], [1.374, 3.434, 17.968], [9.05, 8.678, 23.314], [10.083, 7.216, 15.999], [10.347, 3.427, 22.942], [2.435, 8.68, 21.842], [5.099, 3.428, 22.944], [6.57, 10.428, 21.552], [6.811, 3.336, 19.05], [5.085, 4.568, 19.15], [9.099, 6.927, 21.356], [9.015, 10.402, 19.256], [9.049, 1.68, 23.314], [10.346, 6.927, 22.942], [10.348, 10.426, 22.943], [7.684, 1.678, 21.839], [1.634, 4.011, 16.001], [10.326, 5.088, 15.678], [5.167, 5.505, 17.281], [3.214, 6.54, 12.67], [9.099, 10.426, 21.357], [3.801, 8.68, 23.318], [5.143, 10.747, 17.7], [10.458, 1.46, 19.505], [3.8, 5.184, 23.318], [2.434, 5.181, 21.843], [1.543, 6.888, 19.078], [0.156, 9.183, 19.245], [0.991, 5.178, 23.364], [3.8, 1.681, 23.317], [9.05, 5.179, 23.315], [1.322, 6.93, 21.553], [10.278, 5.748, 19.235], [9.1, 3.428, 21.356], [6.243, 8.677, 23.362], [2.3, 5.042, 19.755], [6.572, 3.427, 21.554], [7.365, 5.788, 14.01], [5.098, 10.427, 22.943], [3.432, 3.391, 18.924], [3.215, 10.615, 17.59], [6.242, 1.677, 23.365], [4.964, 6.598, 15.497], [1.321, 3.428, 21.555], [1.321, 10.43, 21.554], [7.685, 5.178, 21.839], [7.697, 1.677, 19.79], [2.434, 1.679, 21.843], [8.402, 6.802, 18.981], [7.971, 8.646, 19.754], [7.684, 8.678, 21.839], [1.628, 10.559, 18.84], [3.583, 4.133, 16.95], [5.161, 2.113, 18.501], [3.849, 10.429, 21.359], [5.098, 6.927, 22.942], [6.57, 6.927, 21.552], [3.85, 6.93, 21.358], [7.667, 5.107, 19.77], [8.97, 3.372, 18.173], [0.992, 8.678, 23.366], [8.551, 5.937, 17.048], [2.51, 1.759, 19.732], [10.588, 3.463, 19.494], [6.752, 4.136, 17.124], [6.277, 6.868, 18.371], [0.992, 1.677, 23.366], [0.432, 0.333, 17.183], [6.242, 5.176, 23.364], [1.012, 7.22, 17.267], [8.824, 8.414, 17.156], [8.925, 4.397, 12.336], [0.395, 8.454, 14.801], [3.421, 7.067, 14.639], [1.878, 1.577, 13.607], [7.331, 3.987, 13.262], [10.381, 2.634, 15.899], [2.97, 8.82, 14.732], [1.247, 3.538, 13.012], [7.848, 3.351, 14.926], [1.512, 9.449, 14.733], [6.714, 2.219, 12.671], [5.297, 9.402, 19.04], [2.26, 5.284, 12.242], [5.983, 9.988, 15.952], [7.825, 9.707, 16.093], [2.236, 5.888, 15.27], [2.628, 8.575, 19.71], [2.046, 3.065, 14.328], [7.982, 8.252, 14.638], [3.635, 6.733, 18.16], [1.214, 0.528, 14.678], [8.768, 4.122, 16.464]]}, "run_times": ["melt and quench of 2 cells with the learned potential PET-MAD, 64 runs (166 atoms): 3,505 to 8,430 s each on 4 vCPUs (AMD EPYC).", "r²SCAN relaxation, 128 runs (166 atoms): 115 to 928 s each on 16 vCPUs (AMD EPYC, Intel Xeon).", "HSE06 single point, 4 runs (166 atoms): 408 to 660 s each on 16 vCPUs (AMD EPYC, Intel Xeon)."]}